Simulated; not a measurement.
{"material": "amorphous Si₀.₈Al₀.₂O₁.₉ on monolayer MoTe₂", "family": "amorphous insulators on monolayer channels", "design": {"channel": "MoTe2", "host": "Si", "guest": "Al", "share": 0.2, "nitrogen": 0}, "what": "one periodic stack of amorphous Si₀.₈Al₀.₂O₁.₉ and monolayer MoTe₂, with two interfaces", "formula": "Al12Mo12H8O118Si48Te24", "method": "A stack is periodic, with one perfect trigonal prismatic sheet of 12 formula units between the two faces of a film of the insulator. The film was melted and quenched alone by the learned potential PET-MAD, with every mass set to 25 u, and four hydrogens on each face, which extra anions balance (two H₂O in an oxide). Restraints kept it within 21 Å, the anions apart, and each hydrogen on an anion near its face. That potential, with D3's dispersion, laid the sheet on the film and set the stack's height. Then r²SCAN+rVV10 relaxed its atoms for up to about eight steps at Γ, and r²SCAN at one other k-point lined up the sheet and the film's middle by the potentials at their atoms. The insulator's edges are medians over 6 cells of the glass alone, which PET-MAD quenched and r²SCAN relaxed. They are from PBE0 with 1/ε∞ of exact exchange, in one snapshot of PET-MAD's zero-point and 300 K vibrations. The sheet is cut from the 2H crystal, as r²SCAN+rVV10 relaxes that. Its edges are the free sheet's in HSE06, each moved as spin–orbit coupling moves r²SCAN's. The code is our DFT code, but for the crystal, the spin–orbit shifts and the glass's ε∞, which are VASP's.", "check_against_measurements": {"summary": "This method failed its check, against 20 barriers for holes by photoemission on MoS₂ and WS₂ of one or more layers. A change of insulator was 1.31 eV off (root mean square), where 0.5 was allowed and predicting no change gives 1.28. The values were 1.0 eV off, and the worst, one each of TiO₂ and ZnO, 2.5 eV. Three changes of channel on silica were 0.95 eV off, against 0.57. Six conduction edges by internal photoemission were from 0.4 eV too low to 1.4 eV too high. These figures are from before hydrogen was tethered to the anions in the melt. The channel's gap, which the barrier for electrons subtracts, is unchecked, as are the density, the permittivity and the bonds.", "properties": {}}, "caveats": ["The barriers rest on the dipoles of the film's faces, which the potential and the assumed amount of hydrogen set, and the standard errors leave that out. The potential feels no long-range field, and nothing keeps a film unpolarised. So a stack's barriers are for the film's middle, between faces whose own can differ by 2 eV. An insulator that is grown on a sheet may meet it quite differently, and its screening of the sheet's gap isn't included.", "A stack has a gap if r²SCAN gives it over 0.3 eV at its one k-point. The others are averaged in, and the mean is unsound if they are the majority.", "By our own rule, a cell is partly crystallised if its cations' strongest Bragg peak is over half a perfect crystal's. Glassy ones have 0.15 to 0.4 of it, and some lie between.", "The hybrid's gaps of these glasses can miss those of real films by about 2 eV either way. Silica's is 9.9 eV against a measured 8.9 (Afanas'ev and Stesmans, 2000).", "The quick quench leaves defects in some films, such as molecules of water, or silicon with under four anions."], "against_photoemission": "This very pair wasn't compared. In the check's SiO₂ on multilayer MoTe₂, the insulator's conduction edge over the channel's valence edge is 0.28 eV below one group's measured value. This design may miss by another amount.", "this_stack": {"electron_barrier_ev": 2.787, "hole_barrier_ev": 4.818, "r2scan_gap_at_one_k_point_ev": 1.534}, "mean_of_all_stacks": {"electron_barrier_ev": 2.164, "hole_barrier_ev": 5.44, "percent_with_a_gap": 100.0}, "partly_crystallised": false, "strongest_bragg_peak_of_the_cations": 0.166, "closest_pair_across_without_hydrogen": {"atoms": "Te–O", "angstrom": 3.21}, "hydrogens_on_no_anion": 0, "oxygens_with_two_or_more_hydrogens": 0, "silicons_with_under_four_anions": 0, "quench_ps": 13.8, "structure_from_learned_potential": {"lattice_angstrom": [[12.271, 0.0, 0.0], [-6.135, 10.627, 0.0], [0.0, 0.0, 29.794]], "sites_fractional": [["Mo", 0.1622, 0.6573, 0.057], ["Te", 0.827, 0.3236, 0.9983], ["Te", 0.8288, 0.3241, 0.1187], ["Mo", 0.3285, 0.9892, 0.0572], ["Te", 0.9943, 0.6556, 0.9969], ["Te", 0.9969, 0.6588, 0.1177], ["Mo", 0.1623, 0.1569, 0.057], ["Te", 0.8271, 0.8236, 0.9973], ["Te", 0.8295, 0.8237, 0.1179], ["Mo", 0.329, 0.491, 0.0569], ["Te", 0.9939, 0.1567, 0.9977], ["Te", 0.9963, 0.1574, 0.1178], ["Mo", 0.4947, 0.8228, 0.0579], ["Te", 0.161, 0.4895, 0.9968], ["Te", 0.163, 0.4914, 0.1174], ["Mo", 0.4963, 0.3237, 0.0575], ["Te", 0.1621, 0.9897, 0.9967], ["Te", 0.1611, 0.9887, 0.1165], ["Mo", 0.6618, 0.6573, 0.058], ["Te", 0.3299, 0.3235, 0.9969], ["Te", 0.3292, 0.3247, 0.1167], ["Mo", 0.8278, 0.99, 0.0582], ["Te", 0.4963, 0.6577, 0.9971], ["Te", 0.4941, 0.6559, 0.118], ["Mo", 0.6617, 0.1564, 0.0588], ["Te", 0.3295, 0.823, 0.9968], ["Te", 0.3279, 0.8236, 0.1173], ["Mo", 0.829, 0.4911, 0.0583], ["Te", 0.4964, 0.1551, 0.9982], ["Te", 0.4935, 0.1562, 0.1183], ["Mo", 0.9948, 0.823, 0.0568], ["Te", 0.6636, 0.492, 0.9979], ["Te", 0.6615, 0.4903, 0.1181], ["Mo", 0.9949, 0.3244, 0.058], ["Te", 0.6605, 0.9892, 0.9983], ["Te", 0.6612, 0.9892, 0.1187], ["O", 0.6818, 0.4976, 0.8567], ["O", 0.6355, 0.0425, 0.7485], ["O", 0.8938, 0.9392, 0.5341], ["Si", 0.7509, 0.0478, 0.3969], ["O", 0.6638, 0.6174, 0.5675], ["Si", 0.3328, 0.4646, 0.3304], ["O", 0.7408, 0.0301, 0.5255], ["Si", 0.3779, 0.9196, 0.681], ["Si", 0.1463, 0.0381, 0.7904], ["O", 0.6221, 0.8069, 0.568], ["O", 0.1, 0.7071, 0.6083], ["Si", 0.4174, 0.982, 0.5765], ["O", 0.2562, 0.855, 0.3889], ["O", 0.4277, 0.9967, 0.2772], ["Si", 0.7757, 0.0116, 0.2938], ["Al", 0.6176, 0.8986, 0.7134], ["O", 0.4051, 0.8813, 0.456], ["O", 0.4997, 0.665, 0.8195], ["O", 0.0537, 0.653, 0.3669], ["Si", 0.712, 0.6095, 0.3848], ["Si", 0.8831, 0.3069, 0.3788], ["Si", 0.5445, 0.0101, 0.7942], ["O", 0.7776, 0.1435, 0.907], ["Si", 0.899, 0.6766, 0.4644], ["O", 0.8693, 0.0401, 0.4154], ["O", 0.5223, 0.272, 0.8246], ["O", 0.1595, 0.9928, 0.7402], ["O", 0.3536, 0.5587, 0.7109], ["O", 0.753, 0.9806, 0.6838], ["O", 0.2752, 0.5116, 0.3701], ["O", 0.4129, 0.2252, 0.7456], ["Si", 0.3948, 0.459, 0.7281], ["O", 0.5044, 0.9326, 0.5568], ["O", 0.6192, 0.9383, 0.4157], ["Si", 0.7508, 0.1932, 0.8601], ["Si", 0.7273, 0.1766, 0.7186], ["O", 0.6136, 0.6473, 0.4952], ["Si", 0.0023, 0.7565, 0.6207], ["Si", 0.0365, 0.7766, 0.8099], ["O", 0.1594, 0.0996, 0.2864], ["O", 0.0179, 0.853, 0.5808], ["O", 0.6195, 0.7868, 0.7464], ["Si", 0.5911, 0.6729, 0.7784], ["O", 0.076, 0.3294, 0.778], ["O", 0.6911, 0.8568, 0.2873], ["O", 0.621, 0.2086, 0.239], ["Si", 0.147, 0.2628, 0.7543], ["Si", 0.2742, 0.0367, 0.5115], ["O", 0.0006, 0.6341, 0.4534], ["Si", 0.2866, 0.8842, 0.2618], ["Al", 0.6813, 0.3592, 0.3478], ["O", 0.4334, 0.0711, 0.6816], ["O", 0.5882, 0.5213, 0.4164], ["O", 0.3024, 0.7934, 0.2261], ["O", 0.9115, 0.5184, 0.7082], ["O", 0.2377, 0.1245, 0.662], ["O", 0.717, 0.6864, 0.8017], ["O", 0.3642, 0.3189, 0.4391], ["O", 0.385, 0.1717, 0.5229], ["O", 0.779, 0.1904, 0.4092], ["O", 0.2856, 0.679, 0.5748], ["O", 0.0962, 0.1352, 0.784], ["O", 0.2799, 0.1067, 0.8166], ["O", 0.2586, 0.68, 0.6626], ["O", 0.3131, 0.1153, 0.3553], ["O", 0.9699, 0.8067, 0.491], ["O", 0.396, 0.3759, 0.685], ["O", 0.302, 0.6758, 0.8477], ["O", 0.4251, 0.5805, 0.5537], ["Si", 0.4692, 0.3908, 0.4016], ["O", 0.1879, 0.6081, 0.428], ["Si", 0.244, 0.0994, 0.2458], ["O", 0.6099, 0.5441, 0.6524], ["O", 0.7929, 0.574, 0.498], ["O", 0.9272, 0.0997, 0.2895], ["O", 0.6919, 0.1704, 0.6672], ["Al", 0.4131, 0.3154, 0.5408], ["Si", 0.169, 0.6417, 0.8247], ["Al", 0.5989, 0.7173, 0.3152], ["O", 0.9567, 0.4323, 0.4088], ["O", 0.9069, 0.6695, 0.8314], ["O", 0.11, 0.465, 0.694], ["O", 0.2079, 0.7992, 0.3037], ["O", 0.1389, 0.2261, 0.6105], ["O", 0.7048, 0.2882, 0.7395], ["O", 0.8389, 0.0386, 0.6025], ["Si", 0.2909, 0.5475, 0.5759], ["O", 0.445, 0.0535, 0.785], ["Al", 0.5648, 0.177, 0.6461], ["O", 0.1271, 0.2375, 0.7015], ["Si", 0.1231, 0.1537, 0.6569], ["O", 0.515, 0.8185, 0.8866], ["Si", 0.4976, 0.4072, 0.6432], ["O", 0.5372, 0.3021, 0.3898], ["O", 0.2493, 0.8569, 0.7087], ["O", 0.0351, 0.7564, 0.7552], ["O", 0.0475, 0.8279, 0.6693], ["O", 0.5473, 0.2094, 0.3219], ["O", 0.7504, 0.4994, 0.7741], ["O", 0.0818, 0.8851, 0.3487], ["O", 0.8315, 0.6815, 0.418], ["O", 0.1712, 0.4377, 0.5525], ["O", 0.8635, 0.6411, 0.6216], ["Si", 0.4162, 0.1683, 0.7924], ["O", 0.7245, 0.5136, 0.3502], ["O", 0.2219, 0.9572, 0.2378], ["O", 0.925, 0.4197, 0.7756], ["O", 0.1489, 0.7631, 0.8323], ["Si", 0.2587, 0.3406, 0.4658], ["O", 0.4788, 0.862, 0.8008], ["O", 0.7339, 0.0369, 0.3425], ["Si", 0.6605, 0.5523, 0.5151], ["Si", 0.4503, 0.7548, 0.8387], ["O", 0.2977, 0.9433, 0.545], ["O", 0.5051, 0.1199, 0.5943], ["Al", 0.0503, 0.5288, 0.7315], ["O", 0.0927, 0.1343, 0.3632], ["Si", 0.4982, 0.1478, 0.2698], ["O", 0.2074, 0.1525, 0.2018], ["O", 0.6844, 0.7041, 0.357], ["O", 0.9868, 0.1851, 0.5347], ["Al", 0.3774, 0.1899, 0.6903], ["Al", 0.7355, 0.6622, 0.6241], ["O", 0.3971, 0.1869, 0.2534], ["O", 0.1606, 0.6153, 0.772], ["O", 0.4661, 0.0638, 0.4], ["Si", 0.9323, 0.2901, 0.7808], ["Si", 0.0501, 0.5814, 0.4137], ["O", 0.2937, 0.3617, 0.7637], ["O", 0.276, 0.9973, 0.4593], ["O", 0.4314, 0.3666, 0.5958], ["Al", 0.1316, 0.2813, 0.5581], ["Si", 0.298, 0.5767, 0.4187], ["O", 0.8673, 0.2247, 0.8274], ["O", 0.7272, 0.3098, 0.8681], ["Si", 0.5719, 0.6723, 0.5446], ["Si", 0.8391, 0.9616, 0.647], ["O", 0.1383, 0.0231, 0.5204], ["O", 0.5418, 0.3107, 0.9116], ["Si", 0.2495, 0.5449, 0.6746], ["O", 0.0633, 0.5198, 0.8529], ["O", 0.4342, 0.7048, 0.4166], ["Si", 0.0022, 0.9032, 0.5325], ["Si", 0.609, 0.9074, 0.5362], ["Al", 0.1546, 0.0458, 0.3416], ["Si", 0.4515, 0.1588, 0.3679], ["Si", 0.5038, 0.835, 0.4442], ["Si", 0.3464, 0.9482, 0.4269], ["O", 0.8648, 0.2085, 0.7361], ["Si", 0.1187, 0.8586, 0.7165], ["Si", 0.1444, 0.7983, 0.3522], ["Al", 0.0658, 0.2152, 0.3173], ["Si", 0.618, 0.348, 0.8643], ["O", 0.3028, 0.488, 0.4578], ["O", 0.0521, 0.9139, 0.8188], ["O", 0.2898, 0.5072, 0.6281], ["Si", 0.8135, 0.4349, 0.7462], ["O", 0.4466, 0.593, 0.3056], ["O", 0.478, 0.8789, 0.6912], ["O", 0.9878, 0.2654, 0.3633], ["Si", 0.2363, 0.7281, 0.6152], ["O", 0.3409, 0.8862, 0.6233], ["O", 0.1209, 0.2524, 0.4473], ["O", 0.8037, 0.3316, 0.3411], ["O", 0.5501, 0.8183, 0.4924], ["O", 0.6265, 0.0777, 0.8382], ["O", 0.5277, 0.538, 0.7529], ["O", 0.2105, 0.3569, 0.3036], ["Al", 0.0168, 0.1672, 0.4064], ["O", 0.7822, 0.8138, 0.6385], ["O", 0.9867, 0.0266, 0.6617], ["O", 0.7179, 0.0589, 0.2522], ["O", 0.5545, 0.4112, 0.514], ["Si", 0.8719, 0.0546, 0.5497], ["Si", 0.7627, 0.5897, 0.8157], ["O", 0.4082, 0.4002, 0.3547], ["O", 0.2689, 0.3098, 0.5191], ["O", 0.5279, 0.2942, 0.659], ["H", 0.6456, 0.9873, 0.2393], ["H", 0.1377, 0.1663, 0.2068], ["H", 0.2751, 0.7096, 0.2366], ["H", 0.6757, 0.1717, 0.2431], ["H", 0.5976, 0.8915, 0.8861], ["H", 0.8612, 0.1568, 0.9107], ["H", 0.4609, 0.3053, 0.9111], ["H", 0.0841, 0.5199, 0.884]]}, "structure_after_r2scan": {"lattice_angstrom": [[12.271, 0.0, 0.0], [-6.135, 10.627, 0.0], [0.0, 0.0, 29.794]], "sites_fractional": [["Mo", 0.1737, 0.6415, 0.0557], ["Te", 0.8412, 0.3097, 0.997], ["Te", 0.8416, 0.3086, 0.117], ["Mo", 0.3421, 0.9747, 0.0554], ["Te", 0.0074, 0.6411, 0.9952], ["Te", 0.0097, 0.6433, 0.1169], ["Mo", 0.1746, 0.1412, 0.0556], ["Te", 0.8405, 0.808, 0.9959], ["Te", 0.842, 0.8076, 0.1166], ["Mo", 0.3425, 0.4763, 0.0553], ["Te", 0.0064, 0.1412, 0.9959], ["Te", 0.0087, 0.1415, 0.1162], ["Mo", 0.507, 0.8055, 0.056], ["Te", 0.1736, 0.4746, 0.9955], ["Te", 0.176, 0.476, 0.1161], ["Mo", 0.5101, 0.3077, 0.0555], ["Te", 0.1748, 0.9744, 0.9951], ["Te", 0.1751, 0.9741, 0.1154], ["Mo", 0.6739, 0.6417, 0.0565], ["Te", 0.3424, 0.3083, 0.9957], ["Te", 0.3434, 0.3095, 0.1151], ["Mo", 0.8412, 0.9743, 0.0566], ["Te", 0.509, 0.6416, 0.9949], ["Te", 0.5068, 0.6403, 0.1168], ["Mo", 0.6743, 0.1407, 0.0568], ["Te", 0.3414, 0.8072, 0.9951], ["Te", 0.3412, 0.8078, 0.1155], ["Mo", 0.843, 0.4771, 0.0569], ["Te", 0.51, 0.1401, 0.9954], ["Te", 0.5068, 0.1406, 0.1166], ["Mo", 0.0079, 0.8074, 0.0556], ["Te", 0.6775, 0.4772, 0.9963], ["Te", 0.6742, 0.4745, 0.1167], ["Mo", 0.0083, 0.3084, 0.0565], ["Te", 0.6735, 0.9728, 0.9969], ["Te", 0.6732, 0.9729, 0.1168], ["O", 0.6783, 0.4976, 0.855], ["O", 0.6344, 0.0467, 0.7475], ["O", 0.8946, 0.9467, 0.5333], ["Si", 0.7483, 0.0488, 0.399], ["O", 0.6622, 0.6236, 0.5671], ["Si", 0.3316, 0.4645, 0.3315], ["O", 0.7393, 0.0345, 0.5254], ["Si", 0.3763, 0.9257, 0.6815], ["Si", 0.1459, 0.0417, 0.7913], ["O", 0.6235, 0.813, 0.5691], ["O", 0.0989, 0.7142, 0.6082], ["Si", 0.4162, 0.9876, 0.5774], ["O", 0.2464, 0.8519, 0.3934], ["O", 0.4251, 0.0019, 0.2773], ["Si", 0.7718, 0.0124, 0.2956], ["Al", 0.6156, 0.9026, 0.7134], ["O", 0.4046, 0.8873, 0.4582], ["O", 0.5029, 0.6725, 0.8191], ["O", 0.0506, 0.651, 0.3673], ["Si", 0.7088, 0.61, 0.3858], ["Si", 0.879, 0.3063, 0.3798], ["Si", 0.54, 0.0133, 0.7924], ["O", 0.763, 0.1279, 0.9041], ["Si", 0.897, 0.6798, 0.4648], ["O", 0.8675, 0.0433, 0.4178], ["O", 0.527, 0.2719, 0.8218], ["O", 0.1565, 0.9972, 0.7406], ["O", 0.354, 0.5655, 0.7113], ["O", 0.7505, 0.9852, 0.6833], ["O", 0.2753, 0.5124, 0.3715], ["O", 0.4074, 0.2296, 0.7453], ["Si", 0.3933, 0.4645, 0.7287], ["O", 0.5058, 0.9393, 0.5593], ["O", 0.6176, 0.9392, 0.4187], ["Si", 0.7443, 0.1931, 0.86], ["Si", 0.7266, 0.1806, 0.718], ["O", 0.6151, 0.655, 0.4946], ["Si", 0.9998, 0.7617, 0.621], ["Si", 0.0349, 0.7795, 0.81], ["O", 0.1524, 0.1091, 0.2893], ["O", 0.0141, 0.8582, 0.5812], ["O", 0.6216, 0.7909, 0.7452], ["Si", 0.5927, 0.678, 0.778], ["O", 0.0731, 0.3321, 0.7785], ["O", 0.6896, 0.858, 0.2886], ["O", 0.6159, 0.2154, 0.2392], ["Si", 0.1461, 0.2666, 0.7556], ["Si", 0.275, 0.0428, 0.5122], ["O", 0.9985, 0.6375, 0.4539], ["Si", 0.2829, 0.8879, 0.2643], ["Al", 0.6789, 0.3591, 0.3486], ["O", 0.4326, 0.0773, 0.6817], ["O", 0.5867, 0.5211, 0.4182], ["O", 0.2976, 0.8037, 0.2259], ["O", 0.9115, 0.5194, 0.7064], ["O", 0.2357, 0.1282, 0.6614], ["O", 0.7186, 0.6908, 0.8009], ["O", 0.3617, 0.319, 0.4406], ["O", 0.3842, 0.1773, 0.5249], ["O", 0.7735, 0.1907, 0.4106], ["O", 0.2852, 0.6861, 0.5753], ["O", 0.0973, 0.1404, 0.7859], ["O", 0.2807, 0.1099, 0.8168], ["O", 0.2533, 0.6829, 0.6631], ["O", 0.3089, 0.1134, 0.3551], ["O", 0.968, 0.8102, 0.4915], ["O", 0.3931, 0.3809, 0.6854], ["O", 0.3019, 0.6787, 0.8451], ["O", 0.4247, 0.5883, 0.5525], ["Si", 0.4674, 0.3909, 0.4031], ["O", 0.1814, 0.6035, 0.4292], ["Si", 0.2365, 0.1036, 0.2484], ["O", 0.607, 0.5507, 0.6523], ["O", 0.7906, 0.5773, 0.4985], ["O", 0.9232, 0.0975, 0.2912], ["O", 0.6908, 0.1748, 0.6666], ["Al", 0.4105, 0.3211, 0.5416], ["Si", 0.169, 0.6447, 0.8226], ["Al", 0.5957, 0.7174, 0.3154], ["O", 0.9472, 0.4321, 0.4103], ["O", 0.9059, 0.6719, 0.8318], ["O", 0.1104, 0.4647, 0.6931], ["O", 0.2147, 0.8011, 0.3073], ["O", 0.1363, 0.233, 0.6118], ["O", 0.7038, 0.2921, 0.7389], ["O", 0.8374, 0.0428, 0.6023], ["Si", 0.2921, 0.5554, 0.576], ["O", 0.4382, 0.0527, 0.781], ["Al", 0.5644, 0.184, 0.6464], ["O", 0.126, 0.2392, 0.7029], ["Si", 0.1213, 0.1583, 0.6576], ["O", 0.5111, 0.8257, 0.8854], ["Si", 0.4948, 0.4134, 0.6437], ["O", 0.5332, 0.3004, 0.3913], ["O", 0.2463, 0.8621, 0.7083], ["O", 0.0312, 0.7604, 0.7552], ["O", 0.044, 0.8326, 0.6696], ["O", 0.5437, 0.2124, 0.3224], ["O", 0.753, 0.5062, 0.7725], ["O", 0.0788, 0.8828, 0.3486], ["O", 0.8287, 0.685, 0.4189], ["O", 0.1708, 0.4444, 0.5538], ["O", 0.8611, 0.6451, 0.6215], ["Si", 0.4151, 0.1705, 0.7912], ["O", 0.7222, 0.5132, 0.3521], ["O", 0.2096, 0.959, 0.2462], ["O", 0.9242, 0.4238, 0.7746], ["O", 0.1485, 0.7658, 0.8311], ["Si", 0.2562, 0.342, 0.4666], ["O", 0.478, 0.8655, 0.7987], ["O", 0.7297, 0.0347, 0.3449], ["Si", 0.6587, 0.5577, 0.5151], ["Si", 0.4506, 0.7607, 0.8377], ["O", 0.2979, 0.9475, 0.5449], ["O", 0.5017, 0.1257, 0.595], ["Al", 0.0494, 0.5287, 0.73], ["O", 0.0884, 0.1319, 0.3653], ["Si", 0.4931, 0.1524, 0.27], ["O", 0.2028, 0.1523, 0.2033], ["O", 0.6793, 0.7025, 0.3576], ["O", 0.9857, 0.1924, 0.5356], ["Al", 0.3752, 0.1953, 0.69], ["Al", 0.7335, 0.6671, 0.6238], ["O", 0.3898, 0.1906, 0.2554], ["O", 0.1595, 0.6197, 0.7696], ["O", 0.4625, 0.0608, 0.3984], ["Si", 0.9295, 0.2934, 0.7811], ["Si", 0.045, 0.5803, 0.4145], ["O", 0.2923, 0.3685, 0.7645], ["O", 0.2808, 0.0088, 0.4596], ["O", 0.4279, 0.3727, 0.5963], ["Al", 0.1307, 0.2878, 0.5591], ["Si", 0.2948, 0.5768, 0.4199], ["O", 0.8616, 0.2278, 0.8269], ["O", 0.7243, 0.3113, 0.8699], ["Si", 0.5716, 0.6805, 0.5436], ["Si", 0.8377, 0.9664, 0.647], ["O", 0.1382, 0.027, 0.5209], ["O", 0.5306, 0.3078, 0.9089], ["Si", 0.2501, 0.5501, 0.6746], ["O", 0.0628, 0.521, 0.8497], ["O", 0.4288, 0.7074, 0.4189], ["Si", 0.0012, 0.9081, 0.5325], ["Si", 0.6083, 0.9128, 0.5376], ["Al", 0.1492, 0.0434, 0.3435], ["Si", 0.4477, 0.159, 0.3679], ["Si", 0.5002, 0.8371, 0.4463], ["Si", 0.345, 0.9513, 0.4279], ["O", 0.8639, 0.2129, 0.7358], ["Si", 0.1154, 0.8629, 0.7168], ["Si", 0.1426, 0.7972, 0.3537], ["Al", 0.0717, 0.2059, 0.3149], ["Si", 0.6142, 0.3479, 0.8637], ["O", 0.3023, 0.4899, 0.4591], ["O", 0.0518, 0.9173, 0.8197], ["O", 0.2962, 0.5179, 0.6282], ["Si", 0.8134, 0.439, 0.745], ["O", 0.4444, 0.5918, 0.3066], ["O", 0.4755, 0.8832, 0.6913], ["O", 0.984, 0.2663, 0.3652], ["Si", 0.2344, 0.7335, 0.6157], ["O", 0.339, 0.8914, 0.6239], ["O", 0.1187, 0.2546, 0.448], ["O", 0.7993, 0.3295, 0.3416], ["O", 0.5445, 0.8189, 0.4951], ["O", 0.6192, 0.0849, 0.8359], ["O", 0.5272, 0.5422, 0.7529], ["O", 0.2102, 0.3562, 0.3053], ["Al", 0.0136, 0.1714, 0.4066], ["O", 0.782, 0.8188, 0.6384], ["O", 0.9846, 0.0312, 0.6619], ["O", 0.7122, 0.0641, 0.2563], ["O", 0.5505, 0.4175, 0.5143], ["Si", 0.8711, 0.0604, 0.5495], ["Si", 0.7621, 0.5923, 0.8152], ["O", 0.4076, 0.4006, 0.3562], ["O", 0.2655, 0.3128, 0.5202], ["O", 0.526, 0.3006, 0.659], ["H", 0.6421, 0.995, 0.2414], ["H", 0.1172, 0.1322, 0.1985], ["H", 0.254, 0.7141, 0.2295], ["H", 0.6721, 0.1807, 0.2437], ["H", 0.5946, 0.8969, 0.8878], ["H", 0.8473, 0.1543, 0.9139], ["H", 0.4531, 0.3094, 0.9086], ["H", 0.0789, 0.5199, 0.8812]]}, "definitions": "The barrier for holes is the channel's valence edge less the insulator's, and that for electrons is the insulator's conduction edge less the channel's. By our own rule, the glass's valence edge passes over one filled level for every 20 anions, which in oxides usually puts it 0.2 to 0.7 eV under the highest, and with nitrogen can put it further. Its conduction edge passes over up to as many empty levels that are spread over fewer than ten atoms.", "run_times": ["r²SCAN and HSE06 on the channel in our DFT code, 2 runs (3 to 12 atoms): 17 to 235 s each on 16 vCPUs (AMD EPYC, Intel Xeon).", "melt, quench and vibrations of the glass with PET-MAD, 6 runs (116 atoms): 2,184 to 2,346 s each on 4 vCPUs (AMD EPYC).", "r²SCAN relaxation of the glass in our DFT code, 6 runs (116 atoms): 107 to 225 s each on 16 vCPUs (AMD EPYC, Intel Xeon).", "levels of the glass in our DFT code, once with HSE06 and twice with dielectric-dependent PBE0, 6 runs (116 atoms): 189 to 423 s each on 16 vCPUs (AMD EPYC).", "melt and quench of the film with PET-MAD, 16 runs (186 atoms): 1,170 to 4,324 s each on 4 vCPUs (AMD EPYC, Intel Xeon).", "relaxation of the sheet on the film with PET-MAD and D3, 16 runs (222 atoms): 430 to 1,488 s each on 4 vCPUs (AMD EPYC, Intel Xeon).", "r²SCAN+rVV10 relaxation of the stack in our DFT code, 16 runs (222 atoms): 100 to 202 s each on 16 vCPUs (AMD EPYC, Intel Xeon)."]}